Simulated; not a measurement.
{"formula": "SiC", "space_group": "F-43m", "property": "point defect", "of": {"defect": "interstitial Mn"}, "method": {"name": "HSE06 supercell at one k-point, with the atoms relaxed from where r²SCAN left them after a search in PBEsol, and corrected for its size, with r²SCAN's changes of energy in a larger supercell of 144 atoms", "program": "VASP 6.6.1, with our DFT code for the band gap and the permittivities, and pydefect 0.10.1 for the correction", "known_error": "Twelve levels of V to Ni in five semiconductors, none an oxide or halide, lay 0.2 eV too near the valence band on average and up to 0.75; those tests had no larger supercell and no relaxation in the hybrid. This method failed a later check on impurities of many sorts, though it would have passed without the cases in Ge. It missed 11 of 52 measured levels, and we allowed at most a fifth. With each missed one put at a band edge, it was off by 17% of the gap on average, and a guess of mid-gap by 24%. That leaves out 54 more, which it hadn't settled or hadn't been run for. Of the 33 in hosts other than Ge it missed 2, and was off by 9%, against that guess's 24%."}, "notes": ["Only its likeliest places were calculated, so a lower one may have been missed. Only the nearest neighbours are listed, so longer bonds may be left out.", "A shallow level's depth isn't the hybrid's own, since the model takes its mass and permittivity from the study in r²SCAN.", "The remaining notes are on the crystal's structure and ground state.", "The gap in r²SCAN is typically 20 to 30% too narrow, by our tests."], "values": {"host_band_gap_eV": 2.23, "stable_charges": [2, 1, 0], "further_charges_may_be_stable": true, "transition_levels": [{"charges": "+2/+1", "above_valence_band_eV": 1.45, "below_conduction_band_eV": 0.78}, {"charges": "+1/0", "above_valence_band_eV": 2.19, "below_conduction_band_eV": 0.04, "kind": "shallow donor"}]}, "structure": {"cell": {"a": 4.356}, "sites": [["Si", "4a", 0, 0, 0], ["C", "4c", 0.25, 0.25, 0.25]], "relaxed_in": "r²SCAN", "starting_structure": "a measured one from the Crystallography Open Database"}, "ground_state": {"method": "r²SCAN", "program": "our DFT code", "energy_above_hull_meV_per_atom": 0, "magnetic_order": "none"}, "notes_on_the_results": {"notes": ["Charges from +5 to +1 were calculated, in a supercell of 72 atoms whose images lie 9.7 Å apart. There, at one mean-value k-point, away from Γ, VASP relaxed 32 defect structures with PBEsol, and then, with r²SCAN, the best at each charge that the defect held. A relaxation stops, often at its first step in the second functional, once it is predicted to gain under 4 meV more in the first or 8 meV in the second, and that gain is counted. One that runs out of steps may have up to 50 meV left. The size correction (after Kumagai and Oba) uses a static permittivity of 9.8.", "VASP then relaxed the perfect cell and five of the defect's structures in HSE06, on the same lattice. The perfect cell's atoms hardly moved. The valence-band top is the perfect cell's highest level, moved by r²SCAN's step from its k-point to the true top, and the gap of 2.2 eV is HSE06's by our DFT code.", "With r²SCAN, VASP also relaxed the states that are stable or nearly so in a larger supercell, of 144 atoms whose images lie 12.7 Å apart, and corrected them likewise. That changed their energies by −0.09 eV at +3, −0.09 eV at +2 and −0.03 eV at +1. HSE06 wasn't run in that cell, and its energies at those charges are given the same changes.", "As the Fermi level rises through the gap, the defect's charge goes from +2 to +1, then 0. (+2/+1) lies 1.45 eV above the valence-band top and 0.78 eV below the conduction-band bottom. (+1/0) is shallow: no supercell had that charge, and a hydrogen-like model with a calculated band mass of 0.29 free-electron masses binds it by roughly 0.042 eV. No negative state was found to be stable in the gap.", "Counting from the valence-band top, the study from r²SCAN's energies, in the same gap, has (+2/+1) at 1.35 eV; (+1/0) shallow, about 0.042 eV from the conduction-band bottom by a hydrogen-like model.", "At a charge of +2, with five unpaired electrons and 86% of the atoms' spin on one Mn, it has 4 C at 1.95 Å and 6 Si at 2.35 Å. At a charge of +1, it has 4 Si at 2.07 Å and 6 C at 2.18 Å.", "The defect's own relaxation in HSE06 gained 0.02 eV at +5, 0.01 eV at +4, 0.00 eV at +3, 0.00 eV at +2 and 0.00 eV at +1.", "Where Mn has a partly filled d or f shell, its levels are less sure, since its starting structures and spins come from semilocal functionals, and a hybrid too can misplace such a shell. No run was made at a charge of 0, so a deeper state there isn't ruled out. No run was made at a negative charge, since the search stops where PBEsol shows no level of the defect's own for more electrons, so such a state isn't ruled out.", "The functionals r²SCAN and HSE06 agree that this defect can turn positive (a donor level), and that it is stable at a charge of +2, +1 and 0. A level counts here however deep it is, and needn't dope the crystal. Further charges may be stable in each. The defect has no settled list of charges in DD-RSH-CAM. Of the levels that can be compared, (+2/+1) differs most: r²SCAN and HSE06 put it 61% and 65% of the way up their gaps, and differ by 4% of the gap. Levels that aren't settled in DD-RSH-CAM are left out of this comparison, and the functionals may differ more on those. These results aren't independent: each hybrid starts from r²SCAN's structures and spins and tries no other charge, and r²SCAN takes HSE06's band edges.", "Across a series of dopants between the atoms in this crystal, r²SCAN, HSE06 and DD-RSH-CAM agree on the trend of the levels that all three give as values. Among 9 dopants, 35 pairs of those levels have the same charges and lie at least 5% of the gap apart in some functional, and all three put 35 of these pairs in the same order. That leaves out any level that one of them doesn't settle, on which they may agree less. On whether a dopant can turn positive, negative, both or neither anywhere in the gap, they agree for 9 of the 9 whose stable charges all three give."]}, "run_times": {"this_property": ["Our DFT code, r²SCAN single point (2 atoms, 432 k-points): 3 s on 4 vCPUs (AMD EPYC).", "Our DFT code, HSE06 single point with band energies (2 atoms, 432 k-points, bands at 1 k-point): 4 s on 16 vCPUs (AMD EPYC).", "Our DFT code, r²SCAN single point with band energies (2 atoms, 10×10×10 k-mesh, bands at 4 k-points): 3 s on 4 vCPUs (AMD EPYC).", "Our DFT code, r²SCAN DFPT Γ-point phonons, permittivity and Born charges with their ground state (2 atoms, 432 k-points, further k-points of its own for the field's response): 5 s on 4 vCPUs (AMD EPYC).", "pydefect, finite-size charge corrections, 45 runs: 2 to 4 s each on 4 vCPUs (AMD EPYC), summing to 1.8 min.", "Its runs, timed or not, include those on the perfect crystal, and the semilocal search for the defect's structures."]}}